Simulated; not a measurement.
{"series": "Binding of L, with a charge of −1, to give Au(I) with 2 × L, at a net charge of −1", "what_changes": "the ligand L", "about": "These values are gathered from the members' own records, and the series may have further members that aren't given here. A pair of members is compared in the methods that have both. The methods disagree on it if two put it in opposite orders, each by more than any stated margin, and it's otherwise too close to tell if one is within that margin. Signs are counted likewise. A percentage is null where the mean size is within the margin. Agreement between methods doesn't show that they're right.", "quantities": [{"quantity": "log₁₀ K of binding, with 12 outer waters", "methods_and_checks": ["Single points in def2-TZVPD and SMD water, with any CCSD(T) in a local approximation (DLPNO) and near its basis limit, on B3LYP-D4's structures and vibrations of the lowest forms that a learned potential proposed, at 25 °C. Any CCSD(T) has ωB97M-V's outer waters. All methods share their arrangements, which scatter by about 6 kJ/mol a solute, so small differences between members may be chance. Against 553 binding constants that were measured, or follow from measured constants, ωB97M-V's values with 12 outer waters were 2.5 powers of ten off on average (50% of their mean size), with a mean error of +1.8. The other methods' average misses were: PBE0-D3(BJ) 3.3, r²SCAN-D4 2.9, CCSD(T) 2.5 (on 131). Between like-charged cases that differ only in the ion or the ligand, the 2741 changes were off by 67% of their measured mean size, and 92% of the 1754 of a power of ten or more had the right sign. Within one oxidation state, the 2708 changes were off by 67% of their measured mean size, and 92% of the 1736 of a power of ten or more had the right sign. The check of ωB97M-V, whose marks were 2 powers of ten, 50% and 85%, was missed."], "members": [{"member": "1,2,4-triazole, as C₂H₂N₃⁻", "note": "[Au(C₂H₃N₃)(OH)] + C₂H₂N₃⁻ ⇌ [Au(C₂H₂N₃)₂]⁻ + H₂O.", "ωB97M-V": 12.8, "PBE0-D3(BJ)": 13.0, "r²SCAN-D4": 12.2, "CCSD(T)": 13.5}, {"member": "5-aminotetrazolate, as CH₂N₅⁻", "note": "[Au(CH₂N₅)(H₂O)] + CH₂N₅⁻ ⇌ [Au(CH₂N₅)₂]⁻ + H₂O.", "ωB97M-V": 7.9, "PBE0-D3(BJ)": 6.7, "r²SCAN-D4": 6.3, "CCSD(T)": 8.8}, {"member": "acetate, as C₂H₃O₂⁻", "note": "[Au(C₂H₃O₂)(H₂O)] + C₂H₃O₂⁻ ⇌ [Au(C₂H₃O₂)₂]⁻ + H₂O.", "ωB97M-V": 1.6, "PBE0-D3(BJ)": 1.4, "r²SCAN-D4": 0.9, "CCSD(T)": 2.4}, {"member": "chloride, as Cl⁻", "note": "[AuCl(H₂O)] + Cl⁻ ⇌ [AuCl₂]⁻ + H₂O.", "ωB97M-V": 6.1, "PBE0-D3(BJ)": 5.9, "r²SCAN-D4": 5.3, "CCSD(T)": 7.4}, {"member": "imidazole, as C₃H₃N₂⁻", "note": "[Au(C₃H₄N₂)(OH)] + C₃H₃N₂⁻ ⇌ [Au(C₃H₃N₂)₂]⁻ + H₂O.", "ωB97M-V": 9.6, "PBE0-D3(BJ)": 10.6, "r²SCAN-D4": 9.7, "CCSD(T)": 10.6}, {"member": "iodide, as I⁻", "note": "[AuI(H₂O)] + I⁻ ⇌ [AuI₂]⁻ + H₂O.", "ωB97M-V": 10.4, "PBE0-D3(BJ)": 11.0, "r²SCAN-D4": 9.8, "CCSD(T)": 11.7}, {"member": "nitrate, as NO₃⁻", "note": "[Au(NO₃)(H₂O)] + NO₃⁻ ⇌ [Au(NO₃)₂]⁻ + H₂O.", "ωB97M-V": -3.2, "PBE0-D3(BJ)": -4.0, "r²SCAN-D4": -3.3, "CCSD(T)": -2.3}, {"member": "pyrazole, as C₃H₃N₂⁻", "note": "[Au(C₃H₄N₂)(OH)] + C₃H₃N₂⁻ ⇌ [Au(C₃H₃N₂)₂]⁻ + H₂O.", "ωB97M-V": 11.8, "PBE0-D3(BJ)": 11.4, "r²SCAN-D4": 10.3, "CCSD(T)": 12.7}], "agreement": {"margin": 0.5, "all methods": {"on_each_member's_sign": {"agree": 8, "disagree": 0}, "on_each_pair's_order": {"agree": 26, "disagree": 0, "too_close_to_tell": 2}}, "PBE0-D3(BJ) against ωB97M-V": {"on_each_member's_sign": {"agree": 8, "disagree": 0}, "on_each_pair's_order": {"agree": 26, "disagree": 0, "too_close_to_tell": 2}, "mean_difference": -0.125, "mean_absolute_difference_as_percent_of_the_mean_size": 7.3, "mean_absolute_difference_in_changes_between_members_as_percent_of_their_mean_size": 13.6}, "r²SCAN-D4 against ωB97M-V": {"on_each_member's_sign": {"agree": 8, "disagree": 0}, "on_each_pair's_order": {"agree": 26, "disagree": 0, "too_close_to_tell": 2}, "mean_difference": -0.725, "mean_absolute_difference_as_percent_of_the_mean_size": 9.5, "mean_absolute_difference_in_changes_between_members_as_percent_of_their_mean_size": 11.0}, "CCSD(T) against ωB97M-V": {"on_each_member's_sign": {"agree": 8, "disagree": 0}, "on_each_pair's_order": {"agree": 28, "disagree": 0}, "mean_difference": 0.975, "mean_absolute_difference_as_percent_of_the_mean_size": 12.3, "mean_absolute_difference_in_changes_between_members_as_percent_of_their_mean_size": 3.9}}}, {"quantity": "log₁₀ K of binding, with no outer waters", "methods_and_checks": ["Single points in def2-TZVPD and SMD water, with any CCSD(T) in a local approximation (DLPNO) and near its basis limit, on B3LYP-D4's structures and vibrations of the lowest forms that a learned potential proposed, at 25 °C. Each species' form was chosen by ωB97M-V, allowing for outer waters, and so needn't be its lowest without them, or in another method. Against 553 binding constants that were measured, or follow from measured constants, ωB97M-V's values with no outer waters were 9.3 powers of ten off on average (185% of their mean size), with a mean error of +9.3. The other methods' average misses were: PBE0-D3(BJ) 10.0, r²SCAN-D4 10.1, LC-ωPBE-D3(BJ) 10.4, CCSD(T) 9.1 (on 188). Between like-charged cases that differ only in the ion or the ligand, the 2741 changes were off by 121% of their measured mean size, and 93% of the 1754 of a power of ten or more had the right sign. Within one oxidation state, the 2708 changes were off by 120% of their measured mean size, and 93% of the 1736 of a power of ten or more had the right sign. The check of ωB97M-V, whose marks were 2 powers of ten, 50% and 85%, was missed."], "members": [{"member": "1,2,4-triazole, as C₂H₂N₃⁻", "note": "[Au(C₂H₃N₃)(OH)] + C₂H₂N₃⁻ ⇌ [Au(C₂H₂N₃)₂]⁻ + H₂O.", "ωB97M-V": 14.7, "PBE0-D3(BJ)": 15.2, "r²SCAN-D4": 14.6, "LC-ωPBE-D3(BJ)": 14.9, "CCSD(T)": 15.4}, {"member": "5-aminotetrazolate, as CH₂N₅⁻", "note": "[Au(CH₂N₅)(H₂O)] + CH₂N₅⁻ ⇌ [Au(CH₂N₅)₂]⁻ + H₂O.", "ωB97M-V": 12.2, "PBE0-D3(BJ)": 13.9, "r²SCAN-D4": 13.7, "LC-ωPBE-D3(BJ)": 13.7, "CCSD(T)": 13.1}, {"member": "acetate, as C₂H₃O₂⁻", "note": "[Au(C₂H₃O₂)(H₂O)] + C₂H₃O₂⁻ ⇌ [Au(C₂H₃O₂)₂]⁻ + H₂O.", "ωB97M-V": 7.3, "PBE0-D3(BJ)": 7.8, "r²SCAN-D4": 8.7, "LC-ωPBE-D3(BJ)": 7.4, "CCSD(T)": 8.0}, {"member": "chloride, as Cl⁻", "note": "[AuCl(H₂O)] + Cl⁻ ⇌ [AuCl₂]⁻ + H₂O.", "ωB97M-V": 14.1, "PBE0-D3(BJ)": 15.3, "r²SCAN-D4": 15.2, "LC-ωPBE-D3(BJ)": 14.7, "CCSD(T)": 15.4}, {"member": "imidazole, as C₃H₃N₂⁻", "note": "[Au(C₃H₄N₂)(OH)] + C₃H₃N₂⁻ ⇌ [Au(C₃H₃N₂)₂]⁻ + H₂O.", "ωB97M-V": 10.4, "PBE0-D3(BJ)": 11.0, "r²SCAN-D4": 10.3, "LC-ωPBE-D3(BJ)": 10.6, "CCSD(T)": 11.5}, {"member": "iodide, as I⁻", "note": "[AuI(H₂O)] + I⁻ ⇌ [AuI₂]⁻ + H₂O.", "ωB97M-V": 14.1, "PBE0-D3(BJ)": 15.5, "r²SCAN-D4": 14.7, "LC-ωPBE-D3(BJ)": 14.7, "CCSD(T)": 15.4}, {"member": "nitrate, as NO₃⁻", "note": "[Au(NO₃)(H₂O)] + NO₃⁻ ⇌ [Au(NO₃)₂]⁻ + H₂O.", "ωB97M-V": 1.1, "PBE0-D3(BJ)": 1.4, "r²SCAN-D4": 2.8, "LC-ωPBE-D3(BJ)": 0.9, "CCSD(T)": 2.0}, {"member": "pyrazole, as C₃H₃N₂⁻", "note": "[Au(C₃H₄N₂)(OH)] + C₃H₃N₂⁻ ⇌ [Au(C₃H₃N₂)₂]⁻ + H₂O.", "ωB97M-V": 13.0, "PBE0-D3(BJ)": 13.5, "r²SCAN-D4": 13.1, "LC-ωPBE-D3(BJ)": 13.1, "CCSD(T)": 14.0}], "agreement": {"margin": 0.5, "all methods": {"on_each_member's_sign": {"agree": 8, "disagree": 0}, "on_each_pair's_order": {"agree": 24, "disagree": 2, "too_close_to_tell": 2}}, "PBE0-D3(BJ) against ωB97M-V": {"on_each_member's_sign": {"agree": 8, "disagree": 0}, "on_each_pair's_order": {"agree": 24, "disagree": 0, "too_close_to_tell": 4}, "mean_difference": 0.838, "mean_absolute_difference_as_percent_of_the_mean_size": 7.7, "mean_absolute_difference_in_changes_between_members_as_percent_of_their_mean_size": 11.7}, "r²SCAN-D4 against ωB97M-V": {"on_each_member's_sign": {"agree": 8, "disagree": 0}, "on_each_pair's_order": {"agree": 24, "disagree": 2, "too_close_to_tell": 2}, "mean_difference": 0.775, "mean_absolute_difference_as_percent_of_the_mean_size": 7.6, "mean_absolute_difference_in_changes_between_members_as_percent_of_their_mean_size": 17.7}, "LC-ωPBE-D3(BJ) against ωB97M-V": {"on_each_member's_sign": {"agree": 8, "disagree": 0}, "on_each_pair's_order": {"agree": 24, "disagree": 1, "too_close_to_tell": 3}, "mean_difference": 0.387, "mean_absolute_difference_as_percent_of_the_mean_size": 4.0, "mean_absolute_difference_in_changes_between_members_as_percent_of_their_mean_size": 11.3}, "CCSD(T) against ωB97M-V": {"on_each_member's_sign": {"agree": 8, "disagree": 0}, "on_each_pair's_order": {"agree": 25, "disagree": 0, "too_close_to_tell": 3}, "mean_difference": 0.988, "mean_absolute_difference_as_percent_of_the_mean_size": 9.1, "mean_absolute_difference_in_changes_between_members_as_percent_of_their_mean_size": 5.6}}}, {"quantity": "the product's shortest bond from the centre to that ligand, in Å", "methods_and_checks": ["B3LYP-D4 in C-PCM water, with no outer waters. Each species' form was chosen by ωB97M-V, allowing for outer waters, and so needn't be its lowest without them, or in another method."], "members": [{"member": "1,2,4-triazole, as C₂H₂N₃⁻", "note": "In [Au(C₂H₂N₃)₂]⁻.", "B3LYP-D4": 2.022}, {"member": "5-aminotetrazolate, as CH₂N₅⁻", "note": "In [Au(CH₂N₅)₂]⁻.", "B3LYP-D4": 2.023}, {"member": "acetate, as C₂H₃O₂⁻", "note": "In [Au(C₂H₃O₂)₂]⁻.", "B3LYP-D4": 2.04}, {"member": "chloride, as Cl⁻", "note": "In [AuCl₂]⁻.", "B3LYP-D4": 2.321}, {"member": "imidazole, as C₃H₃N₂⁻", "note": "In [Au(C₃H₃N₂)₂]⁻.", "B3LYP-D4": 2.026}, {"member": "iodide, as I⁻", "note": "In [AuI₂]⁻.", "B3LYP-D4": 2.627}, {"member": "nitrate, as NO₃⁻", "note": "In [Au(NO₃)₂]⁻.", "B3LYP-D4": 2.052}, {"member": "pyrazole, as C₃H₃N₂⁻", "note": "In [Au(C₃H₃N₂)₂]⁻.", "B3LYP-D4": 2.023}]}]}